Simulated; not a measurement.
{"formula": "YCdZn", "space_group": "P-62m", "property": "relaxed structure and formation energy", "method": {"name": "r²SCAN", "program": "dft", "known_error": "On alloys and other crystals with few anions or none in our tests, it missed measured formation enthalpies by 0.05 eV per atom and volumes by 1.5% on average. Its competing phases and elements may have used any of our builds. Put on one zero, their energies agreed within 0.13 meV per atom in nine of ten, but about one magnetic run in fifty ended in another state."}, "notes": ["The hull is built from a list of measured and predicted phases of these elements, in the same method. Most of those were relaxed by a learned potential and then loosely by DFT, which in a few left the potential's cell as it was.", "In our tests the cohesive energies of 22 transition metals missed by 0.4 eV per atom on average, and a compound carries its elements' errors in proportion.", "The states at the Fermi level are averaged over about 0.1 eV.", "A label such as Zn1 counts that element's sites, in the structure's order.", "The formation energy is relative to hcp Y (ferromagnetic in r²SCAN, unlike the real metal; the moments lower that metal by about 40 meV per Y atom), hcp Cd and hcp Zn.", "Our list of phases has no other structure of this formula, so none was compared."], "structure": {"cell": {"a": 7.525, "c": 4.004}, "sites": [["Y", "3f", 0.4105, 0, 0], ["Cd", "3g", 0.7454, 0, 0.5], ["Zn", "1a", 0, 0, 0], ["Zn", "2d", "1/3", "2/3", 0.5]], "relaxed_in": "r²SCAN", "before_relaxation": {"source": "a calculated one from the Open Quantum Materials Database", "space_group": "P-62m", "cell": {"a": 7.544, "c": 4.026}, "sites": [["Y", "3f", 0.4106, 0, 0], ["Cd", "3g", 0.7446, 0, 0.5], ["Zn", "1a", 0, 0, 0], ["Zn", "2d", "1/3", "2/3", 0.5]]}}, "values": {"formation_energy_eV_per_atom": -0.419, "energy_above_hull_meV_per_atom": 0, "cohesive_energy_eV_per_atom": 2.64, "band_gap_eV": 0.0, "states_at_fermi_level_per_eV_per_atom": 0.58, "unenhanced_sommerfeld_coefficient_mJ_per_K2_per_mol_of_atoms": 1.37, "density_g_per_cm3": 6.77, "volume_Å3_per_atom": 21.82, "magnetic_order": "none", "dimensions_of_bonding": 3, "is_polar": false, "nearest_neighbours_Å": {"Cd–Zn": 2.77, "Y–Zn": 3.03}, "neighbours": {"Y": "5 Zn (4 at 3.03 and 1 at 3.09 Å) and 6 Cd (2 at 3.22 and 4 at 3.36 Å)", "Cd": "4 Zn (2 at 2.77 and 2 at 2.85 Å), 6 Y (2 at 3.22 and 4 at 3.36 Å) and 2 Cd at 3.32 Å", "Zn1": "6 Cd at 2.77 Å and 3 Y at 3.09 Å", "Zn2": "3 Cd at 2.85 Å and 6 Y at 3.03 Å"}, "shortest_distances_of_other_pairs_Å": {"Y–Y": 3.94}, "lowest_mixture_of_other_formulas": [{"formula": "YCd2", "space_group": "P6/mmm", "share_of_atoms": 0.5, "formation_energy_eV_per_atom": -0.384, "structure_is_from": "the Materials Project"}, {"formula": "YZn2", "space_group": "Imma", "share_of_atoms": 0.5, "formation_energy_eV_per_atom": -0.453, "structure_is_by_analogy": true}], "energy_above_that_mixture_meV_per_atom": 0}, "notes_on_the_results": {"notes": ["DFT reaches this structure both by itself and after a learned potential has taken the relaxation's first steps. No distortion of lower symmetry was looked for, except any that an order of spins or orbitals brings, so the crystal may be unstable against one.", "The relaxed crystal is itself among the listed phases, one from OQMD.", "No lower state came from starting with parallel or opposed spins."]}, "run_times": {"relaxation_and_ground_state": ["The learned potential PET-MAD, first guess at the structure, which DFT may not use (9 atoms): 11 s on 4 vCPUs (AMD EPYC).", "r²SCAN single point, 11 runs (9 atoms): from 8 s (360 k-points, light settings) to 40 s (225 k-points, spin-polarised, light settings) on 4 vCPUs, summing to 4.0 min.", "r²SCAN single point, 4 runs (18 atoms, spin-polarised, light settings): from 11 s (5×5×5 k-mesh) to 33 s (162 k-points) on 16 vCPUs (Intel Xeon), summing to 89 s.", "r²SCAN relaxation, 3 runs (9 atoms): from 21 s (112 k-points, 4 steps) to 69 s (225 k-points, 12 steps) on 4 vCPUs (Intel Xeon), summing to 2.1 min.", "r²SCAN relaxation (9 atoms, 637 k-points, 5 steps): 18 s on 16 vCPUs (Intel Xeon).", "r²SCAN single point with band energies (9 atoms, 270 k-points, bands at 120 k-points): 6 s on 16 vCPUs (AMD EPYC).", "Together these used 55 vCPU-minutes."]}}